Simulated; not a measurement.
{"formula": "LiTaO3", "space_group": "R3c", "property": "relaxed structure and ground state", "method": {"name": "vdW-DF3-opt2", "program": "VASP 6.6.1", "in_general": "The crystal is relaxed with density functional theory in VASP, a plane-wave PAW code, using vdW-DF3-opt2, a nonlocal van der Waals functional, with spin. DFT starts from a learned potential's guess (PET-MAD or PET-OMat) where that lies near the starting structure, and from the starting structure too where the guess goes far. A few collinear magnetic orders are tried wherever a moment survives, and the relaxation keeps the starting symmetry unless such an order lowers it. All this is at 0 K, for perfectly ordered crystals, without zero-point energy, spin–orbit coupling or a Hubbard U. VASP gives the energies, forces and stresses, and our own optimiser moves the atoms and the cell, with the stress corrected for the finite cutoff."}, "values": {"volume_Å3_per_atom": 10.56, "density_g_per_cm3": 7.42, "formation_energy_eV_per_atom": -2.896, "band_gap_eV": 3.78, "least_direct_gap_eV": 3.81, "magnetic_order": "none"}, "structure": {"cell": {"a": 5.144, "c": 13.831}, "sites": [["Li", "6a", 0, 0, 0], ["Ta", "6a", 0, 0, 0.2173], ["O", "18b", 0.0451, 0.3438, 0.287]], "relaxed_in": "vdW-DF3-opt2", "starting_structure": "a measured one from the Crystallography Open Database", "before_relaxation": {"space_group": "R3c", "cell": {"a": 5.154, "c": 13.783}, "sites": [["Li", "6a", 0, 0, 0], ["Ta", "6a", 0, 0, 0.2201], ["O", "18b", 0.0495, 0.3434, 0.289]]}}, "measured": ["Measured at 293 K: a = 5.154 Å and c = 13.783 Å (Hsu et al., Acta Crystallographica B, 1997; COD 2101846). The relaxed volume is the same. In the measured cell, the relaxed fractional coordinates put every atom within 0.03 Å of its measured place."], "notes_on_the_results": {"notes": ["Relaxed LiTaO₃: space group R3c, 10 atoms in the primitive cell, 10.56 Å³ per atom, 7.42 g/cm³", "Neighbours: Li has 6 O (3 at 2.02 and 3 at 2.29 Å) [LiO₆ octahedron, uneven bonds, angles 73 to 110°]. Ta has 6 O (3 at 1.92 and 3 at 2.07 Å) [TaO₆ octahedron, angles 83 to 97°]. O has 2 Ta at 1.92 and 2.07 Å and 2 Li at 2.02 and 2.29 Å. The shortest Li–Ta distance is 3.01 Å, Li–Li 3.76 Å and Ta–Ta 3.76 Å.", "Formation energy: −2.896 eV per atom, from bcc Li (space group Im-3m), bcc Ta (space group Im-3m) and O₂ molecules.", "Magnetism: no moments survive from a start with parallel spins.", "Band gap (vdW-DF3-opt2): 3.78 eV, indirect, from a point near k = (0, 0.04, 0.48) to Γ. At their nearest, the two edges' k-points lie 0.22 Å⁻¹ apart. The least direct gap is 3.81 eV, at Γ. Here k is in the reciprocal axes of the conventional cell."]}, "run_times": {"this_calculation": ["VASP, vdW-DF3-opt2 single point, 2 runs (10 atoms): 45 s (4×4×4 k-mesh, spin-polarised, light settings) and 64 s (6×6×6 k-mesh) on 16 vCPUs (AMD EPYC).", "The learned potential PET-OMat, finite-difference Hessian to precondition DFT's relaxation (10 atoms): 9 s on 4 vCPUs (AMD EPYC).", "VASP, vdW-DF3-opt2 relaxation (10 atoms, 4×4×4 k-mesh, 3 steps): 59 s on 16 vCPUs (AMD EPYC).", "VASP, vdW-DF3-opt2 single point with band energies, 2 runs (10 atoms, 108 k-points): 1.9 min (bands at 11 k-points) and 2.9 min (bands at 92 k-points) on 16 vCPUs.", "Together these used 2.0 vCPU-hours."]}}